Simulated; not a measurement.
{"formula": "Sr3Cr2MoO9", "space_group": "P-3m1", "property": "refractive index and optical absorption", "method": {"name": "r²SCAN+U by independent particles, moved to HSE06's gap, without excitons, local fields, phonons or spin–orbit coupling", "program": "dft", "known_error": "We have no test on magnets, and in our tests on 54 other crystals with direct gaps over 1.2 eV, it missed the refractive index measured below the gap by 3% on average."}, "notes": ["In a magnet one shift for all transitions is crude, and those within an ion's own shell, which colour many such crystals, are missing.", "The onsets share the error of HSE06's gap. In our tests on 44 magnetic insulators of 3d metals, HSE06 missed the measured gap, mostly an edge of absorption, by 0.7 eV on average, and was usually too wide.", "The remaining notes are on the crystal's structure and ground state.", "In our tests on oxides, the gap in r²SCAN with a U missed measured ones by 0.5 eV on average, and was about as often too wide as too narrow.", "r²SCAN+U can choose the wrong magnetic order, or give one to a crystal that really has none."], "values": {"refractive_index_at_long_wavelengths": 2.4, "electronic_permittivity": 5.75, "refractive_index_at_589_nm": 2.66, "refractive_index_at_589_nm_by_polarisation": {"across c": 2.61, "along c": 2.76}, "birefringence_at_long_wavelengths": 0.076, "birefringence_at_589_nm": 0.159, "abbe_number": null, "onset_of_direct_absorption_at_1_per_μm_eV": 2.74, "onset_above_band_gap_eV": 0.33, "onset_of_direct_absorption_at_10_per_μm_eV": 2.89, "direct_absorption_at_589_nm_per_μm": 0, "efficiency_of_an_ideal_solar_cell_0.5_μm_thick_by_direct_absorption_percent": 8.8}, "structure": {"cell": {"a": 5.507, "c": 6.773}, "sites": [["Sr", "1a", 0, 0, 0], ["Sr", "2d", "1/3", "2/3", 0.3117], ["Cr", "2d", "1/3", "2/3", 0.8397], ["Mo", "1b", 0, 0, 0.5], ["O", "3e", 0.5, 0, 0], ["O", "6i", 0.1638, 0.8362, 0.6627]], "relaxed_in": "r²SCAN+U (U = 1 eV on Cr and 2.7 eV on Mo)", "starting_structure": "a calculated one from the Alexandria database"}, "ground_state": {"method": "r²SCAN+U", "program": "dft", "energy_above_hull_meV_per_atom": 0, "magnetic_order": "antiferromagnetic"}, "notes_on_the_results": {"notes": ["Every transition is moved up by 0.95 eV, which makes the least direct gap 2.45 eV, as in HSE06. The band gap in HSE06 is 2.40 eV, and without phonons nothing is absorbed between the two.", "The transition across r²SCAN+U's least direct gap, at M, is forbidden or nearly so: its Kane energy 2|p|²/m is under 0.01 eV. The first transition at that point whose mean Kane energy is 1 eV or more lies 2.39 eV higher.", "Some polarisation reaches 1 per μm at 2.55 eV, and at 2.77 eV all of them do, a spread of 0.22 eV. By axis, it is first reached at 2.77 eV across c and 2.55 eV along c.", "Up to 9 eV, the mean ε₂, smoothed, has peaks of 15 at 3.0 eV, 0.81 at 3.7 eV, 6.4 at 5.0 eV and 4.5 at 8.1 eV.", "The mean index rises by 0.4150 from 656 to 486 nm, for an Abbe number of 4.0, which doesn't count, since the crystal absorbs at or near those wavelengths.", "Sunlight (AM1.5G) offers 7.4 mA/cm² above the band gap of 2.40 eV, of which a film 500 nm thick on a mirror, with no reflection at its front, absorbs 4.6. With only the radiative loss of a perfect absorber with that gap, a film's efficiency would be 8.8%."]}, "run_times": {"this_property": ["HSE06 single point with band energies (15 atoms, 36 k-points, bands at 3 k-points, spin-polarised): 42 s on 16 vCPUs (AMD EPYC).", "r²SCAN+U single point with independent-particle optics, 2 runs (15 atoms, 288 k-points, spin-polarised): 37 s (1 k-point for the optics, 50 empty bands) and 5.9 min (71 empty bands) on 16 vCPUs (AMD EPYC).", "Together these used 1.9 vCPU-hours."]}}